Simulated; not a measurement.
{"formula": "FeSi", "space_group": "P2_13", "property": "relaxed structure and ground state", "method": {"name": "optB88-vdW", "program": "VASP 6.6.1", "in_general": "The crystal is relaxed with density functional theory in VASP, a plane-wave PAW code, using optB88-vdW, a nonlocal van der Waals functional, with spin. DFT starts from a learned potential's guess (PET-MAD or PET-OMat) where that lies near the starting structure, and from the starting structure too where the guess goes far. A few collinear magnetic orders are tried wherever a moment survives, and the relaxation keeps the starting symmetry unless such an order lowers it. All this is at 0 K, for perfectly ordered crystals, without zero-point energy, spin–orbit coupling or a Hubbard U. VASP gives the energies, forces and stresses, and our own optimiser moves the atoms and the cell, with the stress corrected for the finite cutoff."}, "structure": {"cell": {"a": 4.458}, "sites": [["Fe", "4a", 0.1157, 0.1157, 0.1157], ["Si", "4a", 0.4102, 0.4102, 0.4102]], "relaxed_in": "optB88-vdW", "starting_structure": "a calculated one from the Materials Project", "before_relaxation": {"space_group": "P2_13", "cell": {"a": 4.402}, "sites": [["Fe", "4a", 0.1131, 0.1131, 0.1131], ["Si", "4a", 0.4087, 0.4087, 0.4087]]}}, "values": {"volume_Å3_per_atom": 11.08, "density_g_per_cm3": 6.29, "formation_energy_eV_per_atom": -0.4, "band_gap_eV": 0.18, "least_direct_gap_eV": 0.2, "magnetic_order": "none"}, "notes_on_the_results": {"notes": ["Relaxed FeSi: space group P2_13, 8 atoms in the primitive cell, 11.08 Å³ per atom, 6.29 g/cm³", "Neighbours: Fe has 7 Si (1 at 2.27, 3 at 2.31 and 3 at 2.52 Å) and 6 Fe at 2.73 Å. Si has 7 Fe (1 at 2.27, 3 at 2.31 and 3 at 2.52 Å). The shortest Si–Si distance is 2.77 Å.", "Formation energy: −0.400 eV per atom, from ferromagnetic bcc Fe (space group Im-3m) and Si (space group Fd-3m).", "Magnetism: no moments. No lower state came from starting with parallel or opposed spins.", "Band gap (optB88-vdW): 0.18 eV, indirect, from a point near k = (0.29, 0.07, 0.07) to a point near k = (0.36, 0.17, 0.05). At their nearest, the two edges' k-points lie 0.17 Å⁻¹ apart. The least direct gap is 0.20 eV, at a point near k = (0.36, 0.12, 0.05). Here k is in the reciprocal axes of the conventional cell."]}, "run_times": {"this_calculation": ["VASP, optB88-vdW single point, 12 runs (8 atoms): from 13 s (5×5×5 k-mesh, light settings) to 3.8 min (250 k-points, spin-polarised, light settings) on 16 vCPUs (AMD EPYC), summing to 9.6 min.", "VASP, optB88-vdW single point, 9 runs (16 atoms, spin-polarised, light settings): from 88 s (4×4×4 k-mesh) to 8.8 min (128 k-points) on 32 vCPUs (AMD EPYC), summing to 29 min.", "The learned potential PET-OMat, finite-difference Hessian to precondition DFT's relaxation, 5 runs: from 8 s to 15 s (both of those: 8 atoms) on 4 vCPUs (AMD EPYC), summing to 65 s.", "VASP, optB88-vdW relaxation, 3 runs (8 atoms): from 63 s (108 k-points, 3 steps) to 5.6 min (250 k-points, spin-polarised, 6 steps) on 16 vCPUs (AMD EPYC), summing to 12 min.", "VASP, optB88-vdW relaxation, 2 runs (16 atoms, 120 k-points, spin-polarised): 17 min (6 steps) and 50 min (7 steps) on 32 vCPUs (AMD EPYC).", "VASP, optB88-vdW single point with band energies (8 atoms, 250 k-points, bands at 139 k-points): 97 s on 16 vCPUs (AMD EPYC).", "Together these used 57 vCPU-hours."]}}